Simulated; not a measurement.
{"formula": "Rb5PSe4Cl2", "space_group": "Amm2", "property": "effective masses", "method": {"name": "r²SCAN+rVV10 without spin–orbit coupling or phonons, as the bare bands' conductivity masses, averaged over each edge's carriers at 300 K", "program": "The DFT code and BoltzTraP2 26.3.1", "known_error": "In our tests against HSE06 with spin–orbit coupling, r²SCAN's mean masses were 8% off for the electrons of 12 semiconductors and 13% off for the holes of nine, which were mostly too light."}, "notes": ["A carrier's mass is the harmonic mean over directions.", "The distance to the next band is the least at one k-point, among the states within 0.1 eV of the edge.", "Values are capped at 50 mₑ. A heavier mass is only rough, and the interpolation's noise can make it far too light.", "Coordinates of k are in the reciprocal axes of the conventional cell.", "The remaining notes are on the crystal's structure and ground state.", "The gap in r²SCAN+rVV10 is typically 20 to 30% too narrow, by our tests."], "values": {"electron_mass_mₑ": 1.4, "electron_masses_by_direction_mₑ": {"along b": 0.78, "along c": 1.4, "along a": 8.6}, "electron_density_of_states_mass_mₑ": 1.7, "effective_density_of_conduction_states_at_300_K_per_cm3": 5.6e+19, "conduction_bottom_at": "zone-boundary point k = (0, 1, 0)", "distance_to_the_next_conduction_band_eV": 1.22, "hole_mass_mₑ": 2.4, "hole_masses_by_direction_mₑ": {"along b": 1.3, "along c": 2.1, "along a": "over 50"}, "hole_density_of_states_mass_mₑ": 3.5, "effective_density_of_valence_states_at_300_K_per_cm3": 1.7e+20, "valence_top_at": "zone-boundary point k = (0, 1, 0)", "distance_to_the_next_valence_band_eV": 0.14}, "structure": {"cell": {"a": 9.996, "b": 10.907, "c": 7.903}, "sites": [["Rb", "2a", 0, 0, 0], ["Rb", "8f", 0.2537, 0.1905, 0.4979], ["P", "2b", 0.5, 0, 0.0292], ["Se", "4c", 0.3192, 0, 0.8659], ["Se", "4e", 0.5, 0.1626, 0.1942], ["Cl", "4d", 0, 0.242, 0.2476]], "relaxed_in": "r²SCAN+rVV10", "starting_structure": "a calculated one from the Alexandria database"}, "ground_state": {"method": "r²SCAN+rVV10", "program": "dft", "energy_above_hull_meV_per_atom": 73, "magnetic_order": "none"}, "notes_on_the_results": {"notes": ["Holes, whose edge lies at the zone-boundary point k = (0, 1, 0): 1.27 mₑ along b, 2.07 along c and 2000 along a, with a harmonic mean of 2.36. Their density-of-states mass, with all bands and valleys, is 3.54 mₑ. At the edge's own wavevector, the next band lies 0.25 eV lower. Among the states within 0.1 eV of the edge, that vertical distance falls to about 0.14 eV."]}, "run_times": {"this_property": ["r²SCAN+rVV10 single point with band energies, 5 runs (12 atoms, 32 k-points): from 10 s (bands at 32 k-points) to 48 s (bands at 320 k-points) on 16 vCPUs (Intel Xeon), summing to 2.7 min.", "r²SCAN+rVV10 single point with band energies (12 atoms, 32 k-points, bands at 1 k-point): 8 s on 4 vCPUs (Intel Xeon).", "BoltzTraP2, band interpolation and Boltzmann transport (12 atoms, 4 bands, 287 irreducible k-points): 3 s on 4 vCPUs (AMD EPYC).", "Together these used 43 vCPU-minutes."]}}